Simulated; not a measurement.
{"formula": "Ta6MnAl", "space_group": "Pm-3", "property": "orbital make-up of the electronic states", "method": {"name": "r²SCAN, with Löwdin's projections of the states", "program": "our DFT code", "known_error": "In our tests on 61 crystals, our DFT code and VASP agreed within 0.05 eV on a centre and 1 point on a share nine times in ten, but another choice of orbitals often changes a share by 10 to 60% of itself, and typically moves a centre by 0.1 eV, or by 0.3 for an early metal's d and 0.7 for a metal's p."}, "notes": ["Our DFT code projects the states on free atoms' orbitals, made orthogonal by Löwdin's method, and our own script averages over energy, so counts and shares are approximate.", "A shell's centre is the mean energy of the middle 80% of its filled states, over all its element's atoms, and its marks are the means around their 10% and 90% points. Its count includes its share of the bonds, so a formally empty shell has one too.", "Energies are from the Fermi level, and states are counted down to −12 eV, or −17 for Ta 5d and Al 3p. A shell may have gaps between its marks, so its centre is a mean and needn't be a level. Weight in a distant band can pull a mark far out, and the centre too.", "Densities of states are of both spins, and are converged to about 5%, except beside narrow peaks and in dips. Those at the Fermi level are averaged over about 0.1 eV, so beside a steep edge they take in its tail.", "The rest of the states lies in shells that aren't named, such as most elements' outer s, or in no orbital, as between the atoms. Most metals' empty p shells aren't projected on, so their neighbours' counts and shares take in part of that weight.", "These states are calculated without spin–orbit coupling, which would split Ta 5d.", "The remaining notes are on the crystal's structure and ground state.", "r²SCAN can give a metal moments that are too large, or that the real one lacks, and can choose the wrong order."], "structure": {"cell": {"a": 5.156}, "sites": [["Ta", "6f", 0.2473, 0, 0.5], ["Mn", "1a", 0, 0, 0], ["Al", "1b", 0.5, 0.5, 0.5]], "relaxed_in": "r²SCAN", "starting_structure": "a calculated one from the Alexandria database"}, "values": {"filled_shells": {"Ta 5d": {"electrons_per_atom": 4.1, "centre_eV": -2.07, "lower_mark_eV": -4.3, "upper_mark_eV": -0.5}, "Mn 3d": {"electrons_per_atom": 5.6, "centre_eV": -2.52, "lower_mark_eV": -3.8, "upper_mark_eV": -0.9}, "Al 3p": {"electrons_per_atom": 2.4, "centre_eV": -3.05, "lower_mark_eV": -5.6, "upper_mark_eV": -1.0}}, "states_at_the_fermi_level_per_eV_per_atom": 0.71, "mean_states_per_eV_per_atom_in_ranges_from_the_fermi_level": {"−1.5 to 0 eV": 1.0, "−0.3 to 0 eV": 0.72, "0 to 0.3 eV": 0.54, "0 to 1.5 eV": 0.71}, "shares_at_the_fermi_level_percent": {"Ta 5d": 77, "Mn 3d": 7, "Al 3p": 2, "the rest": 14}, "states_at_the_fermi_level_per_eV_per_atom_of_its_element": {"Ta 5d": 0.73, "Mn 3d": 0.39, "Al 3p": 0.14}}, "ground_state": {"method": "r²SCAN", "program": "our DFT code", "energy_above_hull_meV_per_atom": 47, "magnetic_order": "ferrimagnetic"}, "notes_on_the_results": {"notes": ["Within 1.5 eV of the Fermi level the density of states, per eV and atom and averaged over about 0.1 eV, is highest (1.39) at the lower end of that range. Within 1.5 eV of the Fermi level it is lowest (0.42) at +1.25 eV."]}, "run_times": {"this_property": ["Our DFT code, r²SCAN single point with density of states (8 atoms, 7×7×7 k-mesh, 13×13×13 k-mesh for the density of states, spin-polarised): 16 s on 16 vCPUs (AMD EPYC)."]}}